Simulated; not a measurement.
{"subject": "Segregation of Cl to the coincidence interface of Cu(001) with TiN(001)", "series": ["Guests at the coincidence interface of Cu(001) with TiN(001), in which the guest changes", "Cl at the interfaces of Cu (fcc), in which the other material or the faces that meet changes"], "method": "Plane-wave PAW r²SCAN, at a cutoff of 510 eV, with no spin–orbit coupling, zero-point energy or entropy. The periodic cell has 177 sites and one guest for every 0.83 nm² of the interface, 9.1 Å from its images. Its size is fixed, and its second interface, whose atoms are held, is 15.0 Å away across the Cu. The learned potential PET-MAD proposed forms at the interface from 76 starts. r²SCAN relaxed 8 of those forms, mostly the likeliest to be lowest. The perfect crystal, in a cell of 108 sites, was searched likewise. The starts had the guest both on sites and in holes, and an atom that it replaces goes to the perfect crystal. A guest beside a vacancy wasn't tried, and a large one may lie lower there. Nor was it tried on the sites of the TiN or inside that, where it may lie lower. Relaxations ran to 0.015 eV/Å, looser than the program's default, on 5 k-points with a Gaussian smearing of 0.25 eV. Each energy is a single point on 30 k-points, at a smearing of 0.15 eV, with a search for lower electronic states, extrapolated to no smearing. In those the program solves a few k-points and interpolates to the rest, which isn't its default, and the search's trials take a coarser mesh. The other cells' meshes are about as dense. The other methods are such single points on r²SCAN's lowest structures, scaled to their own volume of Cu: PBEsol (480 eV, lengths × 0.9964) and RPBE (480 eV, lengths × 1.0269). Neighbours are an element's atoms up to 1.25 times as far as its nearest. A segregation energy is a form's energy less that of the guest's lowest form in the perfect crystal, so a negative one means that the interface binds it. Whether the guest would dissolve or precipitate isn't tested.", "known_errors": "In our tests on 6 cases at interfaces, twice the area moved the lowest segregation energy by 0.04 eV on average (8% of the mean size, and at most 0.11 eV), and the change in the work of separation by 0.07 eV on average (8% of the mean size, and at most 0.18 eV). Harder searches on other potentials found a form over 0.05 eV lower, in the bulk or at the interface, in none of 20 random cases, and on the faces in 4 of 20. None of those tests had a compound wire or SiO2. ", "lab_check": "Too few measurements could be compared to pass or fail our segregation energies at interfaces. Against the only one, a loosely measured enthalpy at Al's interface with Al₂O₃, r²SCAN bound the guest too weakly, by 57% of the measured size.", "clean_interface": {"method": "r²SCAN", "surface_cells_of_wire_and_partner": [13, 9], "angle_between_their_shortest_lattice_vectors_deg": 33.7, "wire_strain_percent": 0, "partner_principal_strains_percent": [1.5, 1.5], "wire_thickness_A": 15.0, "partner_thickness_A": 8.6, "wire_atoms_in_a_full_layer": 13, "wire_atoms_added_at_the_interface": 1, "wires_outer_layers": [{"atoms": 14, "spacing_from_the_partners_first_layer_A": 2.32}], "pairs_across_the_interface": {"Cu-N": {"shortest_A": 1.99, "within_2.44_A": {"pairs_per_nm2": 7.2, "mean_A": 2.01}}, "Cu-Ti": {"shortest_A": 2.67, "within_3.5_A": {"pairs_per_nm2": 45.7, "mean_A": 2.96}}}, "work_of_separation_J_m2": 1.44, "parted_face": "The faces keep the interface's own arrangement or number of atoms, so they aren't both perfect.", "work_of_adhesion_against_a_perfect_face_J_m2": 1.32, "work_of_parting_one_layer_within_the_wire_J_m2": 2.85, "found_by": "learned potentials' searches over translations and the number of the wire's atoms, with the lowest forms relaxed in r²SCAN. The orientation and termination were chosen, and the interface was kept sharp."}, "in_the_perfect_crystal": [{"form": "in place of Cu", "r²SCAN": {"site_without_the_guest": {"neighbours": "12 Cu at a mean 2.53 Å", "Voronoi_volume_A3": 11.4}, "guest_to_neighbours_A": {"Cu": [2.61, 2.61, 2.61, 2.61, 2.61, 2.61, 2.61, 2.61, 2.61, 2.62, 2.62, 2.62]}, "guest_Voronoi_volume_A3": 12.6, "largest_move_of_the_host_A": 0.09, "guest_Bader_charge_e": -0.61}}], "at_the_interface": [{"form": "in place of Cu, 1.2 Å from the plane", "such_places_per_nm2": 2.41, "r²SCAN": {"site_without_the_guest": {"neighbours": "8 Cu at a mean 2.52 Å, 1 N at a mean 2.57 Å and 3 Ti at a mean 3.12 Å", "Voronoi_volume_A3": 12.7}, "guest_off_that_site_A": 0.64, "guest_to_neighbours_A": {"Cu": [2.43, 2.43, 2.51, 2.67, 2.75, 2.91, 3.01], "Ti": [2.51], "N": [2.91, 3.11, 3.34, 3.59]}, "guest_Voronoi_volume_A3": 15.1, "largest_move_of_the_host_A": 0.92, "guest_Bader_charge_e": -0.67, "segregation_energy_eV": -1.84}}, {"form": "in place of Cu, 1.4 Å from the plane", "such_places_per_nm2": 2.41, "r²SCAN": {"site_without_the_guest": {"neighbours": "9 Cu at a mean 2.54 Å, 1 Ti at a mean 2.67 Å and 4 N at a mean 3.41 Å", "Voronoi_volume_A3": 12.7}, "guest_off_that_site_A": 0.36, "guest_to_neighbours_A": {"Cu": [2.46, 2.47, 2.55, 2.56, 2.69, 2.82, 2.91, 3.05, 3.06], "Ti": [2.49], "N": [3.0, 3.13, 3.25, 3.4]}, "guest_Voronoi_volume_A3": 14.5, "largest_move_of_the_host_A": 0.23, "guest_Bader_charge_e": -0.67, "segregation_energy_eV": -1.8}}, {"form": "in place of Cu, 1.6 Å from the plane", "such_places_per_nm2": 2.41, "r²SCAN": {"site_without_the_guest": {"neighbours": "9 Cu at a mean 2.48 Å and 1 Ti at a mean 2.69 Å", "Voronoi_volume_A3": 11.8}, "guest_off_that_site_A": 0.37, "guest_to_neighbours_A": {"Cu": [2.45, 2.46, 2.53, 2.58, 2.62, 2.64, 2.77, 3.01, 3.02], "Ti": [2.47], "N": [3.07, 3.15, 3.22, 3.28]}, "guest_Voronoi_volume_A3": 13.7, "largest_move_of_the_host_A": 0.23, "guest_Bader_charge_e": -0.68, "segregation_energy_eV": -1.61}}, {"form": "in place of Cu, 1.2 Å from the plane", "such_places_per_nm2": 2.41, "r²SCAN": {"site_without_the_guest": {"neighbours": "1 N at a mean 1.99 Å, 7 Cu at a mean 2.53 Å and 4 Ti at a mean 2.93 Å", "Voronoi_volume_A3": 12.0}, "guest_off_that_site_A": 1.22, "guest_to_neighbours_A": {"Cu": [2.36, 2.38, 2.43, 2.5, 2.88], "Ti": [2.54], "N": [2.89, 3.23, 3.31]}, "guest_Voronoi_volume_A3": 14.7, "largest_move_of_the_host_A": 0.73, "guest_Bader_charge_e": -0.67, "segregation_energy_eV": -1.59}}, {"form": "in place of Cu, 1.4 Å from the plane", "such_places_per_nm2": 2.41, "r²SCAN": {"site_without_the_guest": {"neighbours": "9 Cu at a mean 2.53 Å, 2 Ti at a mean 3.06 Å and 2 N at a mean 3.10 Å", "Voronoi_volume_A3": 12.6}, "guest_off_that_site_A": 0.55, "guest_to_neighbours_A": {"Cu": [2.43, 2.43, 2.48, 2.66, 2.7, 2.82, 2.83], "Ti": [2.5], "N": [2.96, 3.14, 3.28, 3.5]}, "guest_Voronoi_volume_A3": 14.4, "largest_move_of_the_host_A": 0.35, "guest_Bader_charge_e": -0.68, "segregation_energy_eV": -1.48}}, {"form": "interstitial, 1.2 Å from the plane", "such_places_per_nm2": 1.2, "r²SCAN": {"nearest_site_of_the_clean_cell_A": 1.27, "guest_to_neighbours_A": {"Cu": [2.32, 2.33, 2.45, 2.45, 2.77, 2.79, 2.81, 2.83], "Ti": [2.5], "N": [3.19, 3.21, 3.22, 3.22]}, "guest_Voronoi_volume_A3": 13.5, "largest_move_of_the_host_A": 1.12, "guest_Bader_charge_e": -0.67, "segregation_energy_eV": -1.28}}, {"form": "in place of Cu, 1.4 Å from the plane (the roomiest site)", "such_places_per_nm2": 2.41, "r²SCAN": {"site_without_the_guest": {"neighbours": "13 Cu at a mean 2.70 Å", "Voronoi_volume_A3": 13.3}, "guest_off_that_site_A": 1.27, "guest_to_neighbours_A": {"Cu": [2.32, 2.42, 2.44, 2.51, 2.51], "Ti": [2.61], "N": [3.18, 3.3, 3.34, 3.46]}, "guest_Voronoi_volume_A3": 15.3, "largest_move_of_the_host_A": 0.54, "guest_Bader_charge_e": -0.66, "segregation_energy_eV": -1.18}}, {"form": "in place of Cu, 3.1 Å from the plane (the tightest site)", "such_places_per_nm2": 2.41, "r²SCAN": {"site_without_the_guest": {"neighbours": "11 Cu at a mean 2.51 Å", "Voronoi_volume_A3": 11.5}, "guest_off_that_site_A": 0.45, "guest_to_neighbours_A": {"Cu": [2.32, 2.39, 2.5, 2.52, 2.54, 2.57, 2.73, 2.86]}, "guest_Voronoi_volume_A3": 13.3, "largest_move_of_the_host_A": 0.29, "guest_Bader_charge_e": -0.62, "segregation_energy_eV": -0.52}}], "lowest_form": {"segregation_energy_eV": {"r²SCAN": -1.84, "PBEsol": -1.65, "RPBE": -1.7}, "agreement": "The methods agree on the sign. In r²SCAN, PBEsol and RPBE the interface binds the guest. They span 0.19 eV, or 10% of the largest."}, "cohesion": {"method": "The cell is parted between its two materials by 13 Å of vacuum, with a dipole correction, and relaxed. The change in the work of separation is the guest's energy on the faces less that in its lowest form at the interface (Rice and Wang's measure), so a positive one strengthens it and a negative one embrittles it. This is ideal brittle parting, with no plasticity, and it matters only as far as the guest gathers there. r²SCAN relaxed 12 of the potential's forms on the faces. The two materials stay joined at the cell's second interface.", "lab_check": "This sort missed its lab check, of the sign of a guest's effect on adhesion. With the guest in the lowest form that counted on either face, r²SCAN (in some cases r²SCAN+rVV10) had the right sign in 12 of 13 cases where it lowers a measured adhesion, and in 6 of 11 where it raises one (3 of 11 before we found values on oxides' faces unsound, and stopped counting them). With the guest kept on the wire's face those were 9 of 13 and 9 of 11. Most of the measurements are loose, and a bare face can be far more reactive than a real one.", "doubts": ["Some of these results are doubtful; see the notes after them."], "with_the_guest_on_the_face_of_the_wire": {"form": "added, in the outermost plane of the face of Cu", "r²SCAN": {"guest_to_neighbours_A": {"Cu": [2.45, 2.46, 2.46, 2.47]}, "largest_move_of_the_host_A": 0.08, "guest_Bader_charge_e": -0.58, "change_in_work_function_eV": 0.09, "segregation_energy_eV": -3.99}, "change_in_work_of_separation_eV_per_guest": {"r²SCAN": -2.15, "PBEsol": -2.12, "RPBE": -1.83}, "at_this_coverage": {"r²SCAN": {"J_m2": -0.41, "percent_of_the_clean_work": -28.8}}, "agreement": "The methods agree on the sign. In r²SCAN, PBEsol and RPBE it lowers the work of this parting, which may not be the easiest. They span 0.32 eV, or 15% of the largest."}, "with_the_guest_on_the_face_of_the_other_material": {"form": "added, 2.4 Å beyond the outermost plane of the face of TiN", "r²SCAN": {"guest_to_neighbours_A": {"Ti": [2.34]}, "largest_move_of_the_host_A": 0.23, "guest_Bader_charge_e": -0.7, "change_in_work_function_eV": 1.28, "segregation_energy_eV": -4.33}, "change_in_work_of_separation_eV_per_guest": {"r²SCAN": -2.49, "PBEsol": -2.22, "RPBE": -2.27}, "at_this_coverage": {"r²SCAN": {"J_m2": -0.48, "percent_of_the_clean_work": -33.3}}, "agreement": "The methods agree on the sign. In r²SCAN, PBEsol and RPBE it lowers the work of this parting, which may not be the easiest. They span 0.27 eV, or 11% of the largest."}, "notes_on_the_results": {"doubts": ["A form on the Cu that relaxed about 0.7 eV lower than the one given there isn't counted, since in it the guest and another defect lie apart.", "A form on the faces that relaxed about 0.3 eV lower isn't counted, since in it the guest and another defect lie apart."]}}, "structure": {"about": "The lowest form at the interface, relaxed in r²SCAN, in Å, from the guest outwards. The interface is normal to z.", "cell": [[-7.585, 5.057, 0.0], [-5.057, -7.585, 0.0], [3.792, -2.528, 23.66]], "atoms": "Cl 0.00 0.00 0.00; Cu -0.94 -2.22 -0.33; Cu 0.71 1.25 -1.96; Cu 0.81 -1.32 -1.97; Ti 0.59 -0.06 2.44; Cu -0.07 2.67 0.21; Cu 2.73 -0.04 0.37; N -1.49 -0.47 2.45; Cu -2.00 1.38 -1.60; Cu 1.48 -2.61 0.21; N 0.18 2.05 2.33; Cu -1.89 -1.25 -2.23; Cu -3.13 -0.65 -0.27; Cu 2.31 2.30 -0.35; N 1.05 -2.15 2.34; Ti -1.88 1.60 2.43; N 2.70 0.36 2.35; Ti -1.06 -2.54 2.40; Cu -0.55 0.01 -3.73; Cu 3.34 -1.48 -1.51; Cu 3.26 1.05 -2.06; Ti 2.29 2.46 2.36; Cu -3.85 1.51 0.43; Cu 1.97 -0.08 -3.74; Cu 0.77 3.73 -1.88; Cu 0.64 -3.79 -1.85; Cu -2.43 3.54 0.45; Ti 3.13 -1.74 2.43; Cu -3.16 -3.03 0.39; Ti -3.61 -0.89 2.37; Cu -0.61 2.47 -3.66; N 0.62 -0.05 4.44; Cu -0.51 -4.47 0.39; Cu -0.51 -2.56 -3.75; Cu -1.76 3.83 -1.88; Cu -1.81 -3.79 -1.96; Ti -1.50 -0.48 4.51; N -4.00 1.22 2.41; Ti -0.23 4.21 2.41; Cu 1.95 2.46 -3.72; Cu 4.81 0.79 -0.26; Cu -3.11 0.06 -3.77; Cu 2.01 -2.57 -3.67; Ti 0.22 2.07 4.47; Cu -4.42 1.14 -1.89; N -3.17 -3.00 2.39; N -2.33 3.75 2.42; Cu -4.37 -1.36 -2.12; Ti 1.04 -2.16 4.47; N -1.90 1.64 4.44; Cu -0.45 5.09 -0.23; Ti 1.48 -4.29 2.41; N -1.06 -2.58 4.43; Ti 2.74 0.38 4.46; N -0.64 -4.68 2.38; Cu -3.10 2.51 -3.63; Cu 1.86 -5.16 -0.21; Ti 4.90 0.81 2.37; N 2.31 2.48 4.41; Cu -3.10 -2.63 -3.80; Cu 0.68 1.22 -5.52; Cu 0.70 -1.30 -5.52; N 3.15 -1.73 4.44; N -3.59 -0.89 4.45; Cu 4.50 -0.11 -3.75; Cu -1.83 -1.29 -5.49; Cu -1.84 1.25 -5.52; N -0.22 4.17 4.45; Ti -3.16 -3.00 4.47; Cu -0.55 4.95 -3.80; N -5.69 -1.31 2.42; Cu -0.60 -5.07 -3.75; N 1.47 -4.26 4.46; Cu 3.21 1.21 -5.51; Ti -0.65 -4.69 4.47; Cu 3.22 -1.32 -5.52; Ti 0.63 -0.04 6.54; N 4.84 0.80 4.44; Cu 0.68 3.71 -5.54; Cu 0.69 -3.81 -5.53; N -1.48 -0.47 6.60; Cu -5.61 0.03 -3.82; N 0.21 2.06 6.58; Ti 3.58 -3.84 4.48; Cu -1.85 3.72 -5.53; Cu -1.74 6.35 -2.21; Cu -1.84 -3.84 -5.54; N 1.05 -2.16 6.59; Ti -1.89 1.64 6.55; Ti 5.26 -1.30 4.47; Ti -1.06 -2.57 6.55; N 2.74 0.37 6.58; Cu -4.36 -1.30 -5.52; Cu -4.35 1.26 -5.54; Cu -0.59 -0.05 -7.29; Ti 2.32 2.47 6.55; Ti 3.15 -1.73 6.55; Cu 1.94 -0.04 -7.30; Ti -3.59 -0.89 6.59; Cu -0.59 2.48 -7.31; Cu -0.59 -2.56 -7.29; Ti -0.21 4.17 6.58; N -3.16 -3.00 6.59; Cu -3.11 -0.03 -7.29; Cu 1.94 2.47 -7.30; Ti 1.48 -4.27 6.58; Cu 1.94 -2.57 -7.31; Ti 1.89 -6.37 4.51; N -0.63 -4.68 6.59; Ti 4.85 0.80 6.58; Cu -3.12 -2.57 -7.28; Cu -3.11 2.49 -7.32; N 3.58 -3.84 6.60; N 5.27 -1.31 6.59; Cu -1.85 6.27 -5.51; N 0.64 -0.05 8.58; Ti -1.46 -0.43 8.62; Cu -0.59 5.01 -7.29; Ti 0.26 2.05 8.62; Cu 4.48 2.48 -7.29; Ti 1.01 -2.15 8.62; N -1.89 1.64 8.63; Ti 2.74 0.34 8.62; N -1.04 -2.57 8.63; Cu 0.65 1.21 -9.08; Cu 0.67 -1.30 -9.08; Cu -5.64 -0.04 -7.29; N 2.32 2.48 8.63; Cu -1.88 -1.31 -9.06; N 3.17 -1.73 8.63; Cu -1.86 1.22 -9.09; Cu -3.12 5.00 -7.29; N 1.90 -6.37 6.63; N -3.55 -0.91 8.71; N -0.22 4.14 8.71; Ti -3.11 -3.01 8.62; Cu 3.21 1.23 -9.07; N 1.50 -4.24 8.71; Cu 0.67 3.74 -9.06; Ti -0.66 -4.67 8.62; Cu 0.66 -3.83 -9.06; N 4.83 0.82 8.71; Cu -1.87 3.76 -9.09; Cu -1.86 -3.84 -9.07; Ti 3.59 -3.79 8.63; Cu -4.39 -1.30 -9.07; Cu -4.39 1.21 -9.09; Ti 5.27 -1.36 8.63; Cu -4.40 3.74 -9.09; Cu -0.65 -0.07 -10.84; Ti 1.90 -6.37 8.66; Cu 1.95 -0.02 -10.85; Cu -0.65 1.22 11.07; Cu -0.62 -2.55 -10.84; Cu -0.63 -1.33 11.07; Cu -1.86 6.26 -9.07; Cu -0.60 2.51 -10.88; Cu 1.92 2.46 -10.84; Cu 1.91 1.24 11.07; Cu 1.93 -1.31 11.07; Cu -3.12 -0.06 -10.88; Cu -3.24 -1.22 10.80; Cu -3.14 2.48 -10.86; Cu -3.17 -2.57 -10.84; Cu 1.81 -3.92 10.80; Cu 4.51 1.13 10.80; Cu -0.66 -3.85 11.14; Cu 1.94 3.76 11.14; Cu -0.59 4.98 -10.84; Cu 4.47 2.49 -10.84; Cu 4.45 -1.35 11.14; Cu -5.69 -0.02 -10.84; Cu -3.16 5.03 -10.88; Cu -5.69 2.46 -10.88; Cu 4.42 -3.80 11.14; Cu 7.05 -1.23 10.80; Cu 1.90 -6.37 11.25"}, "run_times": ["relaxations with the learned potential PET-MAD, which propose the guest's sites, 3 runs (108 to 177 atoms): 149 to 683 s each on 16 vCPUs (AMD EPYC).", "r²SCAN relaxation, 4 runs (108 to 109 atoms): 95 to 418 s each on 8 vCPUs (AMD EPYC, Intel Xeon).", "r²SCAN single point, with a search for lower electronic states, in the DFT code, 3 runs (108 to 177 atoms): 36 to 73 s each on one H200.", "PBEsol stresses of the perfect crystal, for its lattice, in the DFT code (1 atoms): 4 s on 16 vCPUs (AMD EPYC).", "PBEsol single point, with a search for lower electronic states, in the DFT code, 4 runs (108 to 177 atoms): 22 to 48 s each on one H200.", "RPBE stresses of the perfect crystal, for its lattice, in the DFT code (1 atoms): 5 s on 16 vCPUs (AMD EPYC).", "RPBE single point, with a search for lower electronic states, in the DFT code, 3 runs (108 to 177 atoms): 23 to 46 s each on one H200.", "RPBE single point, with a search for lower electronic states, in the DFT code, 2 runs (108 to 178 atoms): 30 to 46 s each on one H100.", "r²SCAN relaxation, 26 runs (177 to 178 atoms): 352 to 3,404 s each on 16 vCPUs (AMD EPYC, AMD EPYC 9755, Intel Xeon).", "r²SCAN single point, with a search for lower electronic states, in the DFT code, 9 runs (177 to 178 atoms): 1,193 to 2,509 s each on 16 vCPUs (AMD EPYC, Intel Xeon).", "PBEsol single point, with a search for lower electronic states, in the DFT code, 4 runs (177 to 178 atoms): 637 to 1,900 s each on 16 vCPUs (AMD EPYC, Intel Xeon).", "RPBE single point, with a search for lower electronic states, in the DFT code (177 atoms): 1,651 s on 16 vCPUs (Intel Xeon).", "r²SCAN relaxation (177 atoms): 19 s on one H200.", "r²SCAN single point, with a search for lower electronic states, in the DFT code, 3 runs (177 to 178 atoms): 1,148 to 1,537 s each on 32 vCPUs (AMD EPYC, Intel Xeon).", "RPBE single point, with a search for lower electronic states, in the DFT code, in which at least one calculation stopped for want of memory, 3 runs: 169 to 409 s each on 16 vCPUs (Intel Xeon, Intel Xeon Platinum 8488C).", "RPBE single point, with a search for lower electronic states, in the DFT code, 2 runs (177 to 178 atoms): 838 to 906 s each on 32 vCPUs (Intel Xeon)."]}